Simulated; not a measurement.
{"formula": "Ba2MnNbO6", "space_group": "I4/mmm", "property": "dielectric response", "method": {"name": "r²SCAN+U (U = 1.7 eV on Mn) finite displacements for the vibrations and the Born charges, by forces and Berry phases, and HSE06 perturbation theory for the electronic permittivity, at 0 K, in its magnetic order and averaged over that order's domains", "program": "dft", "known_error": "In our tests of this method on magnetic insulators in which HSE06 gave a value, most of them with a U, the electronic permittivity was typically 5% from the measured one (12 crystals, whose mean errors reached 10%), and the static one typically 7% (15, many measured at room temperature, whose mean errors reached 21%)."}, "notes": ["Perturbation theory here doesn't take r²SCAN with spin, so the electronic permittivity is HSE06's, on the same structure.", "The indices and the reflectance, at normal incidence, hold well below the gap and above the vibrations, and the polarisability is by Clausius and Mossotti's relation. A single permittivity is a mean over directions, and the single index and the reflectance follow from the mean electronic permittivity. The principal indices are listed lowest first, and the birefringence is their spread.", "Tensors have x along a and y in the plane of a and b, and a Born tensor is that of the atom at its site's listed position, with a row for each direction of the field. An element's sites are numbered in the structure's order.", "The listed frequencies are harmonic, at Γ and transverse, with each degenerate set given once. Stability away from Γ wasn't calculated.", "The remaining notes are on the crystal's structure and ground state.", "In our tests on oxides, the gap in r²SCAN with a U missed measured ones by 0.5 eV on average, and was about as often too wide as too narrow.", "r²SCAN+U can choose the wrong magnetic order, or give one to a crystal that really has none."], "caution": "Some of these results are doubtful; see the notes after them.", "values": {"static_permittivity": 34.1, "electronic_permittivity": 4.94, "ionic_permittivity": 29.2, "refractive_index": 2.22, "principal_refractive_indices": [2.12, 2.271, 2.271], "birefringence": 0.15, "reflectance_below_the_gap": 0.144, "electronic_polarisability_Å3_per_formula_unit": 18.2, "static_permittivity_tensor": [[33.7, 0, 0], [0, 33.7, 0], [0, 0, 34.9]], "electronic_permittivity_tensor": [[5.16, 0, 0], [0, 5.16, 0], [0, 0, 4.5]], "born_charges_e": [{"site": "Ba", "mean": 2.78, "tensor": [[2.77, 0, 0], [0, 2.77, 0], [0, 0, 2.8]]}, {"site": "Mn", "mean": 4.32, "tensor": [[4.77, 0, 0], [0, 4.77, 0], [0, 0, 3.41]]}, {"site": "Nb", "mean": 7.46, "tensor": [[7.86, 0, 0], [0, 7.86, 0], [0, 0, 6.67]]}, {"site": "O1", "mean": -2.85, "tensor": [[-2.15, 0, 0], [0, -2.15, 0], [0, 0, -4.24]]}, {"site": "O2", "mean": -2.91, "tensor": [[-3.47, -1.76, 0], [-1.76, -3.47, 0], [0, 0, -1.8]]}], "infrared_active_frequencies_cm-1": [141, 146, 170, 231, 285, 335, 362, 514, 516], "permittivity_that_each_adds": [4.32, 1.98, 4.13, 13.1, 2.18, 1.19, 0.28, 0.5, 1.49], "other_optical_frequencies_cm-1": [110, 120, 128, 156, 263, 394, 422, 470, 517, 780], "highest_polar_longitudinal_frequency_cm-1": 735}, "structure": {"cell": {"a": 5.6, "c": 8.588}, "sites": [["Ba", "4d", 0, 0.5, 0.25], ["Mn", "2a", 0, 0, 0], ["Nb", "2b", 0, 0, 0.5], ["O", "4e", 0, 0, 0.2709], ["O", "8h", 0.2458, 0.2458, 0]], "relaxed_in": "r²SCAN+U (U = 1.7 eV on Mn)", "starting_structure": "a calculated one from the Materials Project"}, "ground_state": {"method": "r²SCAN+U", "program": "dft", "energy_above_hull_meV_per_atom": 1, "magnetic_order": "antiferromagnetic"}, "notes_on_the_results": {"notes": ["Of the 29.2 that the ions add to the mean permittivity, 13.1 comes from the vibration at 231 cm⁻¹ (kinetic energy 75% O and 20% Nb), 4.32 from that at 141 cm⁻¹ (44% Ba, 37% O and 17% Nb) and 4.13 from that at 170 cm⁻¹ (82% Mn and 15% O). The polar vibrations' mean frequency, weighted by what each adds and taken over inverse squares, is 198 cm⁻¹.", "The lowest optical vibration's kinetic energy is 100% Ba, and the highest one's 100% O.", "Where the gap without exact exchange is narrow or closed, as it is here, HSE06's electronic permittivity can be far off.", "The structure's symmetry forbids piezoelectricity.", "For comparison, the crystal was relaxed again and calculated wholly in PBEsol, with a U of 3.9 eV on Mn. Its volume there is 1.8% smaller. Its gap on the k-mesh is then 0.84 eV. That gives a mean electronic permittivity of 6.05 and a static one of 33.3, with the lowest vibration at 106 cm⁻¹. That relaxation, and any run in PBEsol with phonons or Berry phases, count in this record's times, but not in its values."]}, "run_times": {"this_property": ["r²SCAN+U finite-difference Γ-point phonons with their ground state (20 atoms, 96 k-points, spin-polarised): 3.4 min on 16 vCPUs (AMD EPYC).", "r²SCAN+U single point with Berry-phase polarisation, 16 runs (20 atoms, 245 k-points, spin-polarised): 11 s to 1.7 min each on 16 vCPUs, summing to 13 min.", "HSE06 single point (20 atoms, 32 k-points, spin-polarised): 3.5 min on 16 vCPUs (Intel Xeon).", "HSE06 DFPT permittivity and Born charges with their ground state (20 atoms, 32 k-points, further k-points of its own for the field's response, spin-polarised): 6.7 min on 32 vCPUs (Intel Xeon).", "PBEsol+U single point, 5 runs (20 atoms, spin-polarised): from 9 s (32 k-points, light settings) to 21 s (150 k-points) on 4 vCPUs (AMD EPYC), summing to 69 s.", "PBEsol+U single point (20 atoms, 256 k-points, spin-polarised): 13 s on 16 vCPUs (AMD EPYC).", "PBEsol+U search for the lowest filling of the orbitals, 2 runs (20 atoms, 8 k-points, spin-polarised, light settings): 5 to 9 s each on 4 vCPUs (AMD EPYC).", "PBEsol+U relaxation (20 atoms, 72 k-points, spin-polarised, 6 steps): 14 s on 16 vCPUs (AMD EPYC).", "PBEsol+U single point with band energies, 3 runs (20 atoms, 150 k-points, spin-polarised): from 10 s (bands at 7 k-points) to 25 s (bands at 110 k-points) on 16 vCPUs (AMD EPYC), summing to 47 s.", "PBEsol+U DFPT Γ-point phonons, permittivity and Born charges with their ground state (20 atoms, 96 k-points, further k-points of its own for the field's response, spin-polarised): 3.4 min on 16 vCPUs (Intel Xeon).", "Together these used 10 vCPU-hours."]}}